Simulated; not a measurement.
{"formula": "BaPtAuAl5", "space_group": "Imm2", "property": "Bader charges", "method": {"name": "r²SCAN, with Bader's analysis of the density", "program": "our DFT code", "known_error": "In our tests on over 100 crystals, our DFT code's and VASP's mean charges of an element differed by 0.01 e in the median, and by about 0.3 e at most, in perchlorates, where our DFT code's match a calculation with all the electrons."}, "notes": ["Sites are numbered by element in the order of the structure's list, and are given only where an element's atoms differ by 0.05 e or more.", "A Bader charge is not an oxidation state: in a salt it's usually smaller, and in an alloy it also counts how the atoms share the space.", "Our own script averages the atoms' charges, and gives any maximum of the density on a bond between two like atoms of a non-metal or metalloid to those atoms.", "Electrons between the atoms, as in an electride, count as an atom's unless the density has a maximum there.", "The values leave out spin–orbit coupling."], "values": {"mean_charges_e": {"Ba": 1.21, "Pt": -4.17, "Au": -3.52, "Al": 1.3}, "charges_of_unlike_sites_e": {"Al1": 1.41, "Al2": 1.36, "Al3": 1.18}, "mean_basin_volumes_Å3": {"Ba": 25.5, "Pt": 38.9, "Au": 36.9, "Al": 11.9}}, "structure": {"cell": {"a": 4.229, "b": 7.369, "c": 10.335}, "sites": [["Ba", "2a", 0, 0, 0], ["Pt", "2b", 0, 0.5, 0.2303], ["Au", "2b", 0, 0.5, 0.7628], ["Al", "2b", 0, 0.5, 0], ["Al", "4d", 0, 0.1826, 0.6576], ["Al", "4d", 0, 0.1933, 0.3441]], "relaxed_in": "r²SCAN", "starting_structure": "a calculated one from the Open Quantum Materials Database"}, "ground_state": {"method": "r²SCAN", "program": "our DFT code", "energy_above_hull_meV_per_atom": 0, "magnetic_order": "none"}, "run_times": {"this_property": ["Our DFT code, r²SCAN single point with Bader charges (8 atoms, 540 k-points): 25 s on 4 vCPUs (AMD EPYC)."]}}